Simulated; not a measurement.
{"formula": "BaGe(PO4)2", "space_group": "C2/m", "property": "dielectric response", "method": {"name": "r²SCAN perturbation theory, at 0 K", "program": "dft", "known_error": "In our tests against measurements, in r²SCAN, electronic permittivities of main-group and closed-shell compounds were typically 4% too high (65 crystals), and static ones under 20 were 4% off (85, mostly measured at room temperature)."}, "notes": ["The indices and the reflectance, at normal incidence, hold well below the gap and above the vibrations, and the polarisability is by Clausius and Mossotti's relation. A single permittivity is a mean over directions, and the single index and the reflectance follow from the mean electronic permittivity. The principal indices are listed lowest first, and the birefringence is their spread.", "Tensors have x along a and y in the plane of a and b, and a Born tensor is that of the atom at its site's listed position, with a row for each direction of the field. An element's sites are numbered in the structure's order.", "The listed frequencies are harmonic, at Γ and transverse, with each degenerate set given once. Stability away from Γ wasn't calculated.", "The remaining notes are on the crystal's structure and ground state.", "The gap in r²SCAN is typically 20 to 30% too narrow, by our tests."], "structure": {"cell": {"a": 7.978, "b": 5.091, "c": 7.735, "beta": 95.07}, "sites": [["Ba", "2a", 0, 0, 0], ["Ge", "2c", 0, 0, 0.5], ["P", "4i", 0.3694, 0, 0.696], ["O", "4i", 0.2291, 0, 0.5493], ["O", "4i", 0.3174, 0, 0.8794], ["O", "8j", 0.0189, 0.253, 0.3244]], "relaxed_in": "r²SCAN", "starting_structure": "a measured one from the Crystallography Open Database"}, "values": {"static_permittivity": 8.55, "electronic_permittivity": 2.82, "ionic_permittivity": 5.72, "refractive_index": 1.68, "principal_refractive_indices": [1.66, 1.687, 1.692], "birefringence": 0.032, "reflectance_below_the_gap": 0.064, "electronic_polarisability_Å3_per_formula_unit": 14.1, "static_permittivity_tensor": [[7.99, 0, -0.01], [0, 10.5, 0], [-0.01, 0, 7.13]], "electronic_permittivity_tensor": [[2.77, 0, -0.03], [0, 2.85, 0], [-0.03, 0, 2.85]], "born_charges_e": [{"site": "Ba", "mean": 2.74, "tensor": [[2.47, 0, -0.01], [0, 2.57, 0], [-0.25, 0, 3.16]]}, {"site": "Ge", "mean": 4.31, "tensor": [[4.5, 0, -0.61], [0, 4.51, 0], [0.47, 0, 3.92]]}, {"site": "P", "mean": 3.61, "tensor": [[3.53, 0, 0.46], [0, 3.88, 0], [-0.29, 0, 3.43]]}, {"site": "O1", "mean": -1.73, "tensor": [[-2.44, 0, -0.94], [0, -1.13, 0], [-0.7, 0, -1.62]]}, {"site": "O2", "mean": -1.7, "tensor": [[-1.6, 0, 0.33], [0, -1.4, 0], [0.47, 0, -2.09]]}, {"site": "O3", "mean": -1.86, "tensor": [[-1.49, -0.74, 0.23], [-0.78, -2.45, 0.32], [0.21, 0.36, -1.63]]}], "infrared_active_frequencies_cm-1": [78, 81, 147, 167, 223, 264, 300, 313, 416, 431, 477, 533, 583, 667, 966, 995, 1061, 1126], "permittivity_that_each_adds": [0.66, 1.07, 0.94, 0.16, 0.24, 0.11, 0.92, 0.54, 0.03, 0.21, 0.02, 0.11, 0.02, 0.09, 0.26, 0.08, 0.12, 0.15], "other_optical_frequencies_cm-1": [119, 193, 209, 230, 290, 388, 448, 500, 542, 567, 665, 931, 990, 1047, 1193], "highest_polar_longitudinal_frequency_cm-1": 1221}, "ground_state": {"method": "r²SCAN", "program": "dft", "energy_above_hull_meV_per_atom": 0, "magnetic_order": "none"}, "notes_on_the_results": {"notes": ["Of the 5.72 that the ions add to the mean permittivity, 1.07 comes from the vibration at 81 cm⁻¹ (kinetic energy 64% Ba, 18% O and 11% Ge), 0.94 from that at 147 cm⁻¹ (60% Ba and 28% O) and 0.92 from that at 300 cm⁻¹ (51% Ge and 48% O). The lowest vibration that adds 0.1 or more is at 78 cm⁻¹ (64% Ba, 15% O and 13% Ge), and adds 0.66. The polar vibrations' mean frequency, weighted by what each adds and taken over inverse squares, is 129 cm⁻¹.", "The lowest optical vibration's kinetic energy is 64% Ba, 15% O and 13% Ge, and the highest one's 58% O and 42% P.", "The structure's symmetry forbids piezoelectricity."]}, "run_times": {"this_property": ["r²SCAN DFPT Γ-point phonons, permittivity and Born charges with their ground state (12 atoms, 64 k-points, 64-point k-mesh for the density and further k-points of its own for the field's response): 19 s on 16 vCPUs (AMD EPYC)."]}}